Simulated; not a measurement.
{"formula": "Ba2CuZnFe2F14", "space_group": "C2/c", "property": "effective masses", "method": {"name": "r²SCAN+U without spin–orbit coupling or phonons, as the bare bands' conductivity masses, averaged over each edge's carriers at 300 K", "program": "The DFT code and BoltzTraP2 26.3.1"}, "notes": ["A carrier's mass is the harmonic mean over directions.", "The distance to the next band is the least at one k-point, among the states within 0.1 eV of the edge.", "A density-of-states mass is that of one band with both spins which would hold as many carriers.", "The moments are held in their order, which a real crystal may have lost at 300 K. Another order, even of nearly the same energy, can halve or double a heavy mass.", "Values are capped at 50 mₑ. A heavier mass is only rough, and the interpolation's noise can make it far too light.", "These masses can depend strongly on the U, and with the same U two codes differed by a quarter in one of our tests. Real carriers in such a crystal may hop as small polarons, which are left out.", "Coordinates of k are in the reciprocal axes of the conventional cell.", "The remaining notes are on the crystal's structure and ground state.", "r²SCAN+U can choose the wrong magnetic order, or give one to a crystal that really has none."], "caution": "Some of these results are doubtful; see the notes after them.", "structure": {"cell": {"a": 13.99, "b": 5.195, "c": 14.488, "beta": 91.27}, "sites": [["Ba", "8f", 0.1868, 0.4293, 0.12], ["Cu", "4a", 0, 0, 0], ["Zn", "4e", 0, 0.9434, 0.25], ["Fe", "8f", 0.1178, 0.4835, 0.3728], ["F", "8f", 0.0055, 0.3851, 0.6635], ["F", "8f", 0.0498, 0.0682, 0.121], ["F", "8f", 0.0758, 0.3076, 0.4842], ["F", "8f", 0.1099, 0.1899, 0.2896], ["F", "8f", 0.1364, 0.2148, 0.953], ["F", "8f", 0.1714, 0.3092, 0.7752], ["F", "8f", 0.2534, 0.0975, 0.5899]], "relaxed_in": "r²SCAN+U (U = 2.5 eV on Fe)", "starting_structure": "a calculated one from the Materials Project"}, "values": {"electron_mass_mₑ": "over 50", "electron_masses_by_direction_mₑ": {"along b": "over 50", "along a": "over 50", "along c": "over 50"}, "electron_density_of_states_mass_mₑ": 21, "effective_density_of_conduction_states_at_300_K_per_cm3": 2.4e+21, "conduction_bottom_at": "zone-boundary point k = (1, 0, 0)", "distance_to_the_next_conduction_band_of_its_spin_eV": 0.0, "distance_to_the_conduction_bottom_of_the_other_spin_eV": 0.57, "hole_mass_mₑ": "over 50", "hole_masses_by_direction_mₑ": {"along b": 24, "at 2° from a": "over 50", "at 2° from the normal to the ab plane": "over 50"}, "hole_density_of_states_mass_mₑ": 14, "effective_density_of_valence_states_at_300_K_per_cm3": 1.4e+21, "valence_top_at": "zone-boundary point k = (1, 0, 0)", "distance_to_the_next_valence_band_of_its_spin_eV": 0.0, "distance_to_the_valence_top_of_the_other_spin_eV": 0.83}, "ground_state": {"method": "r²SCAN+U", "program": "dft", "energy_above_hull_meV_per_atom": 19, "magnetic_order": "ferrimagnetic", "kind_of_order_is_decided_in_this_method": false}, "notes_on_the_results": {"notes": ["Electrons, whose edge lies at the zone-boundary point k = (1, 0, 0): 370 mₑ along b, 470 along a and 37000 along c, with a harmonic mean of 620. Their density-of-states mass, that of one band with both spins which would hold as many carriers as all their valleys do, is 20.9 mₑ. Two bands of one spin meet at the edge, to within 5 meV. The other spin's edge lies about 0.57 eV higher.", "Holes, whose edge lies at the zone-boundary point k = (1, 0, 0): 23.9 mₑ along b, 370 at 2° from a and 900 at 2° from the normal to the ab plane, with a harmonic mean of 66. Their density-of-states mass, that of one band with both spins which would hold as many carriers as all their valleys do, is 14.4 mₑ. At the edge's own wavevector, the next band of its spin lies 0.01 eV lower. Among the states within 0.1 eV of the edge, that vertical distance falls to zero. The other spin's edge lies about 0.83 eV lower.", "HSE06 puts the conduction bottom at zone-boundary point k = (0.5, 0.5, 0), so the electrons' masses may differ from these.", "HSE06 puts the valence top at Γ, so the holes' masses may differ from these.", "The gap of these bands, 1.68 eV, is well under HSE06's, 4.57, but HSE06 can overstate the gaps of such compounds, so either may be the nearer.", "The remaining notes are on the crystal's structure and ground state.", "The magnetic order is undecided, since the lowest states are too close to rank with confidence.", "The crystal has moments on Cu, which has no U, and in our tests on such compounds the gap in r²SCAN+U was typically a third of HSE06's."], "on_the_method": {"known_error": "We have no test on magnets or on bands as narrow as its electrons' and holes', whose masses depend strongly on the functional and the U, and whose real carriers often hop as small polarons."}}, "run_times": {"this_property": ["r²SCAN+U single point with band energies, 7 runs (40 atoms, 80 k-points, spin-polarised): from 51 s (bands at 1 k-point) to 3.1 min (bands at 160 k-points) on 16 vCPUs (AMD EPYC), summing to 15 min.", "BoltzTraP2, band interpolation and Boltzmann transport (40 atoms, 4 bands, 35 irreducible k-points): 2 s on 4 vCPUs (AMD EPYC).", "Together these used 4.1 vCPU-hours."]}}